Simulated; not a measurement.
{"formula": "C20H8F12N2O8Ru2", "space_group": "P-1", "property": "refractive index and optical absorption", "method": {"name": "r²SCAN+rVV10 by independent particles, moved to HSE06's gap, without excitons, local fields, phonons or spin–orbit coupling", "program": "dft", "known_error": "We have no test on magnets, and in our tests on 54 other crystals with direct gaps over 1.2 eV, it missed the refractive index measured below the gap by 3% on average."}, "notes": ["The onsets share the error of HSE06's gap. In our one test on a magnet of a 4d or 5d metal HSE06's gap was about 2 eV wider than the measured one, and in 44 magnetic insulators of 3d metals it missed by 0.7 eV on average.", "The remaining notes are on the crystal's structure and ground state.", "Without a U, the gap in r²SCAN+rVV10 of a compound with moments on an open d shell can be several times too narrow.", "r²SCAN+rVV10 can choose the wrong magnetic order, or give one to a crystal that really has none."], "caution": "Some of these results are doubtful; see the notes after them.", "values": {"refractive_index_at_long_wavelengths": 1.83, "electronic_permittivity": 3.36, "refractive_index_at_589_nm": 2.02, "refractive_index_at_589_nm_by_polarisation": {"at 38° from b": 1.59, "at 23° from a": 2.0, "at 55° from c": 2.39}, "birefringence_at_long_wavelengths": 0.462, "birefringence_at_589_nm": 0.806, "abbe_number": null, "onset_of_direct_absorption_at_1_per_μm_eV": 2.34, "onset_above_band_gap_eV": 0.61, "onset_of_direct_absorption_at_10_per_μm_eV": 2.37, "direct_absorption_at_589_nm_per_μm": 0.085, "efficiency_of_an_ideal_solar_cell_0.5_μm_thick_by_direct_absorption_percent": 8.8}, "structure": {"cell": {"a": 8.387, "b": 8.638, "c": 8.975, "alpha": 112.41, "beta": 92.35, "gamma": 91.3}, "sites": [["N", "2i", 0.0143, 0.3852, 0.3388], ["H", "2i", 0.2324, 0.629, 0.8551], ["H", "2i", 0.2958, 0.2559, 0.2846], ["H", "2i", 0.4789, 0.477, 0.7758], ["H", "2i", 0.5118, 0.2929, 0.4893], ["Ru", "2i", 0.0017, 0.1317, 0.1013], ["C", "2i", 0.1167, 0.8746, 0.2032], ["C", "2i", 0.1197, 0.5298, 0.6155], ["C", "2i", 0.1354, 0.4157, 0.451], ["C", "2i", 0.1739, 0.8044, 0.3291], ["C", "2i", 0.2468, 0.5483, 0.731], ["C", "2i", 0.2789, 0.0696, 0.9143], ["C", "2i", 0.2813, 0.3346, 0.4091], ["C", "2i", 0.3831, 0.4628, 0.6864], ["C", "2i", 0.4013, 0.3567, 0.5235], ["C", "2i", 0.4389, 0.1119, 0.8577], ["O", "2i", 0.0937, 0.7724, 0.06], ["O", "2i", 0.094, 0.0286, 0.2578], ["O", "2i", 0.2206, 0.9248, 0.836], ["O", "2i", 0.2211, 0.1836, 0.0304], ["F", "2i", 0.0489, 0.7867, 0.4111], ["F", "2i", 0.2375, 0.6549, 0.2604], ["F", "2i", 0.2823, 0.9083, 0.435], ["F", "2i", 0.4159, 0.1279, 0.7163], ["F", "2i", 0.4585, 0.0117, 0.1634], ["F", "2i", 0.5088, 0.2536, 0.9632]], "relaxed_in": "r²SCAN+rVV10", "starting_structure": "a measured one from the Crystallography Open Database"}, "ground_state": {"method": "r²SCAN+rVV10", "program": "dft", "energy_above_hull_meV_per_atom": 226, "magnetic_order": "antiferromagnetic"}, "notes_on_the_results": {"notes": ["Every transition is moved up by 1.19 eV, which makes the least direct gap 1.72 eV, as in HSE06. That is also its band gap.", "The transition across r²SCAN+rVV10's least direct gap is forbidden or nearly so: its Kane energy 2|p|²/m is under 0.01 eV. The first transition at that point whose mean Kane energy is 1 eV or more lies 2.06 eV higher.", "Direct absorption that is under 1 per μm, but can still matter in a thick piece, begins at the least direct gap of 1.72 eV.", "Some polarisation reaches 1 per μm at 2.33 eV, but from 2.80 to 3.00 eV none does, and only at 3.34 eV do they all. The first polarisation lies at 54° from c and the last at 36° from c, 88° apart. In between, the strongest absorption falls back to 0.00 per μm, at 2.94 eV.", "Up to 9 eV, the mean ε₂, smoothed by 0.1 eV, has 8 peaks, of which the lowest in energy and the most prominent are 1.5 at 2.4 eV, 2.9 at 3.8 eV, 4.4 at 5.4 eV and 3.1 at 7.9 eV.", "Light of 589 nm lies above the direct gap, so the index there is the real part of a complex one, which we haven't tested and which can change fast with the wavelength. The mean index doesn't rise from 656 nm to 486, where it is 1.95 and 1.78, so it has no Abbe number.", "Sunlight (AM1.5G) offers 21.8 mA/cm² above the band gap of 1.72 eV, of which a film 500 nm thick on a mirror, with no reflection at its front, absorbs 6.9. With only the radiative loss of a perfect absorber with that gap, a film's efficiency would be 8.8%. That is as uncertain as the absorption near the edge.", "The shift exceeds the gap that it corrects, so the strength of the absorption near the edge is uncertain. Where that absorption is strong, the index is uncertain too, even at long wavelengths. In a magnet one shift for all transitions is crude, and those within an ion's own shell, which colour many such crystals, are missing. Local fields would lower the index and the absorption most for light polarised perpendicular to its chains.", "A weaker band lies below the main absorption, and the onset at 1 per μm may be either's.", "The remaining notes are on the crystal's structure and ground state.", "The ground state leaves out spin–orbit coupling, which is strong on Ru, and can change or remove the moments, and with them the order and any gap."]}, "run_times": {"this_property": ["HSE06 single point with band energies (104 atoms, 4 k-points, bands at 6 k-points, spin-polarised): 2.4 min on 32 vCPUs (AMD EPYC).", "r²SCAN+rVV10 single point with independent-particle optics (104 atoms, 36 k-points, 555 bands, k·p interpolation between the k-points, spin-polarised): 7.1 min on 16 vCPUs (AMD EPYC).", "r²SCAN+rVV10 single point with independent-particle optics (104 atoms, 36 k-points, 1 k-point for the optics, 147 empty bands, spin-polarised): 9.9 min on 16 vCPUs (AMD EPYC).", "Together these used 5.8 vCPU-hours."]}}